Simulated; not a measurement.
{"formula": "RbCoMoCl6", "space_group": "C2", "property": "electric field gradients and quadrupole couplings", "method": {"name": "r²SCAN+U+rVV10 (U = 2.3 eV on Co and 2.7 eV on Mo)", "program": "dft", "known_error": "In our tests on 74 crystals, none a known magnet or with a U, 83 quadrupole couplings lay typically 10% from the measured ones, but small ones can be far off, and in four salts with nearly degenerate d orbitals Fe's Mössbauer splittings were mostly 1.6 to 3 times too large."}, "notes": ["The gradients are for atoms at rest. Vzz is the tensor's principal value of largest size. A coupling is the size of eQVzz/h, for the isotope's tabulated quadrupole moment Q (Stone, IAEA, INDC(NDS)-0833, 2021). A site's number counts its element's sites in the structure's order.", "The gradients are those of the magnetic state, whose order, uneven filling of the orbitals or slight distortion can give a site a gradient or an asymmetry that the structure's symmetry forbids. Where it makes a site's atoms differ, the largest is given. An NQR line leaves out the hyperfine field of that order, which would split it.", "The remaining notes are on the crystal's structure and ground state.", "The crystal's structure is within 0.1 Å of space group P312.", "r²SCAN+U+rVV10 can choose the wrong magnetic order, or give one to a crystal that really has none.", "With a U, an order of the d orbitals can distort a crystal far more than it really does."], "caution": "The crystal's structure or ground state is in some doubt; see the notes after the results.", "structure": {"cell": {"a": 6.314, "b": 11.01, "c": 7.334, "beta": 90.04}, "sites": [["Rb", "2a", 0, 0, 0], ["Co", "2b", 0, 0.667, 0.5], ["Mo", "2b", 0, 0.3339, 0.5], ["Cl", "4c", 0.1334, 0.5015, 0.6922], ["Cl", "4c", 0.1778, 0.819, 0.6897], ["Cl", "4c", 0.1817, 0.1809, 0.691]], "relaxed_in": "r²SCAN+U+rVV10 (U = 2.3 eV on Co and 2.7 eV on Mo)", "starting_structure": "a calculated one from the Alexandria database"}, "values": {"sites": {"Rb": {"Vzz_1e21_V_per_m2": -3.97, "asymmetry": 0.01, "isotope": "87Rb", "quadrupole_coupling_size_MHz": 12.8, "highest_NQR_line_MHz": 6.4}, "Co": {"Vzz_1e21_V_per_m2": 8.31, "asymmetry": 0.08, "isotope": "59Co", "quadrupole_coupling_size_MHz": 84.3, "highest_NQR_line_MHz": 18.1}, "Mo": {"Vzz_1e21_V_per_m2": 0.74, "asymmetry": 0.29, "isotope": "95Mo", "quadrupole_coupling_size_MHz": 0.394, "highest_NQR_line_MHz": 0.116}, "Cl1": {"Vzz_1e21_V_per_m2": -9.86, "asymmetry": 0.69, "Vzz_axis": "at 90° to its shortest bond (to Co)", "isotope": "35Cl", "quadrupole_coupling_size_MHz": 19.5, "highest_NQR_line_MHz": 10.5}, "Cl2": {"Vzz_1e21_V_per_m2": -9.71, "asymmetry": 0.71, "Vzz_axis": "at 89° to its shortest bond (to Co)", "isotope": "35Cl", "quadrupole_coupling_size_MHz": 19.2, "highest_NQR_line_MHz": 10.4}, "Cl3": {"Vzz_1e21_V_per_m2": -9.81, "asymmetry": 0.7, "Vzz_axis": "at 89° to its shortest bond (to Co)", "isotope": "35Cl", "quadrupole_coupling_size_MHz": 19.4, "highest_NQR_line_MHz": 10.5}}}, "ground_state": {"method": "r²SCAN+U+rVV10", "program": "dft", "energy_above_hull_meV_per_atom": 24, "magnetic_order": "ferrimagnetic"}, "notes_on_the_results": {"notes": ["By Löwdin's projections, Cl1's p orbital along the axis of Vzz holds 1.95 electrons, and the two across it 1.80 each on average; Cl2's p orbital along the axis of Vzz holds 1.95 electrons, and the two across it 1.80 each on average; Cl3's p orbital along the axis of Vzz holds 1.95 electrons, and the two across it 1.80 each on average. These counts move charge from anions to cations, so they compare only between sites with like neighbours, and to about 0.03 electron. In our tests an imbalance of under 0.2 electron followed the gradient poorly.", "The remaining notes are on the crystal's structure and ground state.", "The crystal's relaxation began in space group P312 with 9 atoms in the primitive cell, and didn't keep that symmetry.", "The electrons with a U may settle in several states, and this is the lowest that a search found in this cell.", "The gap in r²SCAN+U+rVV10 may be too narrow, but a U on Mo or W can also open a gap in a crystal that is really a metal."]}, "run_times": {"this_property": ["r²SCAN+U+rVV10 single point with electric field gradients (9 atoms, 160 k-points, spin-polarised): 53 s on 16 vCPUs (Intel Xeon).", "r²SCAN+U+rVV10 single point (9 atoms, 160 k-points, spin-polarised): 50 s on 16 vCPUs (Intel Xeon).", "Together these used 27 vCPU-minutes."]}}